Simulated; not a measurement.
{"formula": "Zr6MoRh", "space_group": "I4/mmm", "property": "plasma frequency and Fermi velocity", "method": {"name": "r²SCAN", "program": "The DFT code and BoltzTraP2 26.3.1", "known_error": "In our tests on 28 metals, its plasma frequencies missed the measured ones by 13% in the median and were mostly too high, most of all in the magnets Fe and FeSn, at 1.7 and 2.6 times the measured."}, "notes": ["BoltzTraP2 interpolated the bands from 338 irreducible k-points. The sums over the Fermi surface are at 300 K, without spin–orbit coupling. The plasma frequency is Drude's, unscreened. All electrons are taken to have one mean free path λ, which isn't calculated. Correlations that make electrons heavier are left out."], "values": {"plasma_frequency_eV": 3.95, "rms_fermi_velocity_1e5_m_per_s": 3.44, "resistivity_times_mean_free_path_1e-16_ohm_m2": 11.7, "lowest_plasma_frequency_eV": 2.94, "highest_plasma_frequency_eV": 4.37, "resistivity_times_mean_free_path_along_best_axis_1e-16_ohm_m2": 9.64, "resistivity_times_mean_free_path_along_worst_axis_1e-16_ohm_m2": 20.7}, "structure": {"cell": {"a": 4.69, "c": 14.921}, "sites": [["Zr", "4e", 0, 0, 0.2434], ["Zr", "8g", 0, 0.5, 0.1084], ["Mo", "2a", 0, 0, 0], ["Rh", "2b", 0, 0, 0.5]], "relaxed_in": "r²SCAN", "starting_structure": "a calculated one from the Alexandria database"}, "ground_state": {"method": "r²SCAN", "program": "dft", "energy_above_hull_meV_per_atom": 48, "magnetic_order": "none"}, "notes_on_the_results": {"notes": ["The plasma frequency is 4.37 eV in the ab plane and 2.94 along c, with a root mean square of 3.95. On their own k-mesh, these sums have 1.04 states per eV and atom at the Fermi level.", "The resistivity times λ is 9.64 × 10⁻¹⁶ Ω m² in the ab plane and 20.7 along c, with a harmonic mean of 11.7."]}, "run_times": {"this_property": ["r²SCAN single point with band energies, 2 runs (8 atoms, 288 k-points): 13 s (bands at 60 k-points) and 16 s (bands at 117 k-points) on 4 vCPUs (AMD EPYC).", "r²SCAN single point with band energies, 3 runs (8 atoms, 288 k-points): from 9 s (bands at 338 k-points) to 12 s (bands at 320 k-points) on 16 vCPUs (AMD EPYC), summing to 32 s.", "BoltzTraP2, band interpolation and Boltzmann transport, 3 runs (8 atoms, 10 bands): from 4 s (60 irreducible k-points) to 6 s (117 irreducible k-points) on 4 vCPUs (Intel Xeon), summing to 14 s.", "Together these used 11 vCPU-minutes."]}}